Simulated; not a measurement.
{"formula": "NaScPuCl6", "space_group": "P-31c", "property": "refractive index and optical absorption", "method": {"name": "r²SCAN+rVV10 by independent particles, moved to HSE06's gap, without excitons, local fields, phonons or spin–orbit coupling", "program": "dft", "known_error": "We have no test on magnets, and in our tests on 54 other crystals with direct gaps over 1.2 eV, it missed the refractive index measured below the gap by 3% on average."}, "notes": ["In a magnet one shift for all transitions is crude, and those within an ion's own shell, which colour many such crystals, are missing. Its magnetic order, with its orbitals, has less symmetry than the given structure, and so adds to any difference between polarisations. Domains, or warmth, would average that part out. With Pu, spin–orbit coupling could lower the edge by anything from almost nothing to about 1.2 eV, and no value from this spectrum is corrected for that. If p, d or f levels of Pu form a band edge, spin–orbit coupling mixes them, which can brighten a weak or forbidden transition, though not one that parity forbids, and can shrink the spread between polarisations. r²SCAN+rVV10 misplaces the f levels of Pu, so the transitions from or to them are unreliable.", "Spin–orbit coupling, which is left out, splits a partly filled f shell, and may change the gap and this spectrum markedly.", "The onsets share the error of HSE06's gap. We have no test on such magnets, and in our tests on four magnetic dioxides of actinides HSE06 missed the measured gap by 0.3 eV on average.", "Coordinates of k are in the reciprocal axes of the conventional cell.", "The remaining notes are on the crystal's structure and ground state.", "A partly filled 5f shell has several states in r²SCAN, and a calculation can end in one that is up to 0.1 eV per atom above the lowest, with another gap and another ranking of the magnetic orders.", "r²SCAN puts the filled 5f levels of plutonium too high and the empty ones too low, so the real gap may be much wider than r²SCAN's, as it was by 1.5 to 2 eV in our tests of three dioxides.", "r²SCAN+rVV10 can choose the wrong magnetic order, or give one to a crystal that really has none."], "caution": "Some of these results are doubtful; see the notes after them.", "values": {"refractive_index_at_long_wavelengths": 2.23, "electronic_permittivity": 4.96, "refractive_index_at_589_nm": 1.74, "refractive_index_at_589_nm_by_polarisation": {"across c": 1.7, "along c": 1.84}, "birefringence_at_long_wavelengths": 0.933, "birefringence_at_589_nm": 0.829, "abbe_number": null, "onset_of_direct_absorption_at_1_per_μm_eV": 1.07, "onset_above_band_gap_eV": 0.06, "onset_of_direct_absorption_at_10_per_μm_eV": 1.08, "direct_absorption_at_589_nm_per_μm": 2.8, "efficiency_of_an_ideal_solar_cell_0.5_μm_thick_by_direct_absorption_percent": 26.9}, "structure": {"cell": {"a": 6.767, "c": 11.946}, "sites": [["Na", "2b", 0, 0, 0], ["Sc", "2c", "1/3", "2/3", 0.25], ["Pu", "2d", "2/3", "1/3", 0.25], ["Cl", "12i", 0.0302, 0.3606, 0.1271]], "relaxed_in": "r²SCAN+rVV10", "starting_structure": "a calculated one from the Alexandria database"}, "ground_state": {"method": "r²SCAN+rVV10", "program": "dft", "energy_above_hull_meV_per_atom": 40, "magnetic_order": "ferromagnetic", "kind_of_order_is_decided_in_this_method": false}, "notes_on_the_results": {"notes": ["Every transition is moved up by 0.53 eV, which makes the least direct gap 1.07 eV, as in HSE06. The band gap in HSE06 is 1.01 eV, and without phonons nothing is absorbed between the two.", "The transition across r²SCAN+rVV10's least direct gap, at a point near k = (0.52, −0.1, 0.42), is weak: its Kane energy 2|p|²/m is 0.09 eV, as a mean over polarisations (0.13 across c and 0.00 along c). That is summed over the 2 transitions within about 0.03 eV of the lowest. No transition at that point up to 3.0 eV higher has a mean Kane energy of 1 eV. But absorption is strong just above that gap, so the transition across the least direct gap doesn't describe the edge.", "Some polarisation reaches 1 per μm at 1.07 eV, and at 1.34 eV all of them do, a spread of 0.27 eV. By axis, it is first reached at 1.07 eV across c and 1.33 eV along c.", "Up to 8 eV, the mean ε₂, smoothed by 0.1 eV, has peaks of 8.2 at 1.2 eV, 0.80 at 2.5 eV, 0.72 at 3.2 eV and 2.7 at 6.3 eV.", "Light of 589 nm lies above the direct gap, so the index there is the real part of a complex one, which we haven't tested and which can change fast with the wavelength. The mean index rises by 0.0589 from 656 to 486 nm, for an Abbe number of 12.6, which doesn't count, since the crystal absorbs at or near those wavelengths.", "Sunlight (AM1.5G) offers 47.6 mA/cm² above the band gap of 1.01 eV, of which a film 500 nm thick on a mirror, with no reflection at its front, absorbs 40.7 by direct transitions. With only the radiative loss of a perfect absorber with that gap, a film's efficiency would be 26.9%.", "The order of its spins splits polarisations that the given structure makes alike, so the spread of the onsets is unsure, and the birefringence may owe something to that order.", "The remaining notes are on the crystal's structure and ground state.", "The ground state's moments on plutonium are the spins alone, without the orbital moments that spin–orbit coupling brings. The real moments on plutonium, and their order, may be quite different, or they may vanish.", "The magnetic order is undecided, since the lowest states are too close to rank with confidence.", "A distortion to a lower symmetry strains the crystal by up to 1.7% and shifts atoms by up to 0.08 Å, which is averaged out in the structure that is given."]}, "run_times": {"this_property": ["HSE06 single point with band energies, 2 runs (18 atoms, 18 k-points, bands at 9 k-points, spin-polarised): 19 to 21 min each on 16 vCPUs (Intel Xeon).", "PBEsol+U single point, 2 runs (18 atoms, 12 k-points, spin-polarised): 32 to 76 s each on 4 vCPUs (Intel Xeon).", "PBEsol+U search for the lowest filling of the orbitals (18 atoms, 12 k-points, spin-polarised, light settings): 2.9 min on 4 vCPUs (Intel Xeon).", "r²SCAN+rVV10 single point with independent-particle optics, 2 runs (18 atoms, 96 k-points, spin-polarised): 6.2 min (1 k-point for the optics, 62 empty bands) and 41 min (120 empty bands, k·p interpolation between the k-points) on 16 vCPUs (Intel Xeon).", "Together these used 24 vCPU-hours."]}}